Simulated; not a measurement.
{"formula": "Cu2Cr3TaS8", "space_group": "Pmma", "property": "Bader charges", "method": {"name": "r²SCAN, with Bader's analysis of the density", "program": "our DFT code", "known_error": "In our tests on over 100 crystals, our DFT code's and VASP's mean charges of an element differed by 0.01 e in the median, and by about 0.3 e at most, in perchlorates, where our DFT code's match a calculation with all the electrons."}, "notes": ["Sites are numbered by element in the order of the structure's list, and are given only where an element's atoms differ by 0.05 e or more.", "A Bader charge is not an oxidation state: in a salt it's usually smaller, and in an alloy it also counts how the atoms share the space.", "Our own script averages the atoms' charges, and gives any maximum of the density on a bond between two like atoms of a non-metal or metalloid to those atoms.", "Electrons between the atoms, as in an electride, count as an atom's unless the density has a maximum there.", "The values leave out spin–orbit coupling.", "The remaining notes are on the crystal's structure and ground state.", "Without a U, r²SCAN can turn an insulating sulfide or selenide with moments into a metal, as r²SCAN did GaV₄S₈ in our tests, though most such metals had no gap in HSE06 either.", "r²SCAN can give a metal moments that are too large, or that the real one lacks, and can choose the wrong order."], "caution": "The crystal's structure or ground state is in some doubt; see the notes after the results.", "values": {"mean_charges_e": {"Cu": 0.61, "Cr": 1.39, "Ta": 2.13, "S": -0.94}, "charges_of_unlike_sites_e": {"S1": -0.9, "S2": -0.98, "S3": -0.89, "S4": -1.0}, "mean_basin_volumes_Å3": {"Cu": 13.5, "Cr": 9.6, "Ta": 12.1, "S": 22.1}}, "structure": {"cell": {"a": 6.975, "b": 7.099, "c": 9.898}, "sites": [["Cu", "2e", 0.25, 0, 0.3621], ["Cu", "2f", 0.25, 0.5, 0.1125], ["Cr", "2a", 0, 0, 0], ["Cr", "4k", 0.25, 0.2487, 0.7502], ["Ta", "2d", 0, 0.5, 0.5], ["S", "4i", 0.0203, 0, 0.7582], ["S", "4j", 0.0106, 0.5, 0.7462], ["S", "4k", 0.25, 0.2326, 0.9898], ["S", "4k", 0.25, 0.2543, 0.5013]], "relaxed_in": "r²SCAN", "starting_structure": "a calculated one from the Materials Project"}, "ground_state": {"method": "r²SCAN", "program": "our DFT code", "energy_above_hull_meV_per_atom": 14, "magnetic_order": "antiferromagnetic"}, "notes_on_the_results": {"notes": ["The remaining notes are on the crystal's structure and ground state.", "The crystal's relaxation began in space group P222_1 with 28 atoms in the primitive cell, and ended within 0.03 Å of the higher symmetry of space group Pmma.", "The crystal lies 14 meV per atom above another structure of this formula, one from the Materials Project in space group Pmna."]}, "run_times": {"this_property": ["Our DFT code, r²SCAN single point with Bader charges (56 atoms, 96 k-points, spin-polarised): 4.6 min on 16 vCPUs (AMD EPYC)."]}}